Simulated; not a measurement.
{"material": "Al0.67Sc0.33N with Ca on 2.08% of the cation sites and Hf on 2.08% of the cation sites, stress-free", "series": ["Al0.67Sc0.33N with 1 X on cation sites and 1 Hf on cation sites, in a cell of 48 formula units, stress-free: the element X changes", "Al0.67Sc0.33N with 1 Ca on cation sites and 1 X on cation sites, in a cell of 48 formula units, stress-free: the element X changes", "Al0.67Sc0.33N with n Ca on cation sites and n Hf on cation sites, in a cell of 48 formula units, stress-free: the number n changes"], "method": "Plane-wave PAW DFT in our DFT code, with static nuclei, in a neutral periodic cell of 48 formula units, Al30Sc16HfCaN48. Structures were searched with the learned potential PET-MAD, which also proposed the steps, and relaxed on r²SCAN+rVV10's forces at the k-point (¼, ¼, ¼). Values in r²SCAN, PBEsol and LDA are each relaxed again in that functional, on its own lattice, and HSE06's are single points on the r²SCAN+rVV10 structures. Energies, gaps and charges are taken on four k-points that include Γ, after a search for lower electronic states, which also tries spin in the main method, and in the others if the gap is narrow. A gap is between the last filled and the first empty level there, a defect's included. The smooth cutoff is centred at 570 eV, or 510 eV in HSE06. The cell's size and c/a are free, and it keeps its hexagonal or cubic shape. The cations are in one fixed quasi-random arrangement. Coordinations are Hoppe's effective ones, with their weighted bond lengths. The layered structure is the wurtzite's own cell, relaxed with each column's mean buckling held at zero, so it needn't be a minimum. Rock salt and zinc blende have a quasi-random arrangement of their own. Two cells' levels are lined up by the mean electrostatic potential at their N atoms. There is no vibrational, surface or interface energy.", "known_errors": ["The checks against measurements give mean differences, for r²SCAN+rVV10 unless another method is named. Our marks were set beforehand. A value's is in brackets, and changes between compositions or stresses have to be within 50% of their size, with 80% going the right way.", "The lattice constant a, against AlScN and GaScN films: 0.8% off on 13 values (mark 1%); the changes are 31% off; 9 of 9 go the right way. This met our marks.", "The ratio c/a, against AlScN, AlBN, GaScN and ZnMgO films: 0.9% off on 20 values (mark 1.5%); the changes are 33% off; 12 of 12 go the right way. This met our marks.", "The HSE06 gap, against AlScN, AlBN, AlYN and ZnMgO films: 12% off on 13 values (mark 10%); the changes are 39% off; 7 of 8 go the right way. This missed our marks.", "The dopant's share past which rock salt is lower than wurtzite, against where it first appears in films: 33% off on 4 values (mark 25%). This missed our marks. It's 49% against 35 to 40% in AlScN, 37% against 58% in ZnMgO, and 19% against 30% in AlCrN.", "Other dopants weren't checked, nor the effects of vacancies or strain.", "VASP's r²SCAN+rVV10 differs by 1% on 7 energies (of 339 meV per formula unit on average).", "In undoped crystals, on 33 energies (of 350 meV per formula unit on average), the differences from the RPA are 3% for r²SCAN+rVV10, 5% for r²SCAN, 9% for PBEsol, 6% for LDA and 4% for HSE06.", "A doped cell's stress-free phases are searched twice, the second time harder. So a lower form may remain.", "Another quasi-random arrangement of the dopants changed 36 energies between phases by 5% on average, and 27 meV per formula unit at most."], "energy_over_the_wurtzite_phase_meV_per_formula_unit": {"layered hexagonal (held flat)": {"r²SCAN+rVV10": 69.5, "r²SCAN": 80.0, "PBEsol": 36.5, "LDA": 27.2, "HSE06": 68.5, "methods_agree_on_the_sign": "yes"}, "rock salt": {"r²SCAN+rVV10": 107.3, "r²SCAN": 153.1, "PBEsol": 34.7, "LDA": 12.1, "HSE06": 117.5, "methods_agree_on_the_sign": "yes"}, "zinc blende": {"r²SCAN+rVV10": 122.8, "r²SCAN": 120.8, "PBEsol": 117.8, "LDA": 123.2, "HSE06": 125.9, "methods_agree_on_the_sign": "yes"}}, "lowest_of_these": {"r²SCAN+rVV10": "wurtzite", "r²SCAN": "wurtzite", "PBEsol": "wurtzite", "LDA": "wurtzite", "HSE06": "wurtzite"}, "changes": {"from": "AlN with Sc on 33.3% of the cation sites, stress-free", "the layered hexagonal (held flat) phase's energy over the wurtzite phase's, in meV per formula unit": {"r²SCAN+rVV10": -6.1, "r²SCAN": -6.3, "PBEsol": -4.2, "LDA": -3.8, "HSE06": -5.6, "methods_agree_on_the_sign": "yes"}, "the rock salt phase's energy over the wurtzite phase's, in meV per formula unit": {"r²SCAN+rVV10": 5.4, "r²SCAN": 5.7, "PBEsol": 8.3, "LDA": 8.8, "HSE06": 8.5, "methods_agree_on_the_sign": "yes"}, "the zinc blende phase's energy over the wurtzite phase's, in meV per formula unit": {"r²SCAN+rVV10": 19.2, "r²SCAN": 18.7, "PBEsol": 18.9, "LDA": 20.0, "HSE06": 19.0, "methods_agree_on_the_sign": "yes"}, "the wurtzite phase's gap, in eV": {"r²SCAN+rVV10": 0.05, "r²SCAN": 0.03, "PBEsol": 0.11, "LDA": 0.1, "HSE06": 0.06, "methods_agree_on_the_sign": "too close to tell"}, "the wurtzite phase's last filled and first empty levels, in eV": {"HSE06": [0.09, 0.15]}}, "phases": {"wurtzite": {"search": "PET-MAD relaxed 51 starts, of which 51 kept this phase, and r²SCAN+rVV10 refined 2.", "r²SCAN+rVV10": {"a_A": 3.289, "c_A": 5.0, "c_over_a": 1.52, "mean_u": 0.3973, "least_and_most_buckling_of_a_column_A": [0.33, 0.62], "volume_per_cation_site_A3": 23.41, "by_element": {"Al": {"coordination": 4.0, "bond_A": 1.909, "bader_charge_e": 2.49}, "Sc": {"coordination": 4.0, "bond_A": 2.077, "bader_charge_e": 1.88}, "Ca": {"coordination": 3.9, "bond_A": 2.247, "bader_charge_e": 1.42}, "Hf": {"coordination": 4.2, "bond_A": 2.073, "bader_charge_e": 2.35}, "N": {"coordination": 3.7, "bond_A": 1.954, "bader_charge_e": -2.26}}}, "r²SCAN": {"a_A": 3.291, "c_A": 5.02}, "PBEsol": {"a_A": 3.296, "c_A": 4.974}, "LDA": {"a_A": 3.273, "c_A": 4.915}, "gap_eV": {"r²SCAN+rVV10": 3.75, "r²SCAN": 3.78, "PBEsol": 3.3, "LDA": 3.24, "HSE06": 4.64}}, "layered hexagonal (held flat)": {"r²SCAN+rVV10": {"a_A": 3.453, "c_A": 4.309, "c_over_a": 1.248, "mean_u": 0.5, "least_and_most_buckling_of_a_column_A": [0.0, 0.0], "volume_per_cation_site_A3": 22.24, "by_element": {"Al": {"coordination": 4.5, "bond_A": 1.98, "bader_charge_e": 2.51}, "Sc": {"coordination": 4.8, "bond_A": 2.116, "bader_charge_e": 1.88}, "Ca": {"coordination": 4.9, "bond_A": 2.256, "bader_charge_e": 1.38}, "Hf": {"coordination": 4.9, "bond_A": 2.092, "bader_charge_e": 2.36}, "N": {"coordination": 4.5, "bond_A": 2.024, "bader_charge_e": -2.27}}}, "r²SCAN": {"a_A": 3.458, "c_A": 4.316}, "PBEsol": {"a_A": 3.457, "c_A": 4.296}, "LDA": {"a_A": 3.43, "c_A": 4.256}, "gap_eV": {"r²SCAN+rVV10": 1.92, "r²SCAN": 1.94, "PBEsol": 1.5, "LDA": 1.44, "HSE06": 2.74}, "last_filled_and_first_empty_levels'_shifts_from_the_wurtzite_phase_eV": {"HSE06": [1.23, -0.67]}}, "rock salt": {"search": "PET-MAD relaxed 51 starts, of which 51 kept this phase, and r²SCAN+rVV10 refined 2.", "r²SCAN+rVV10": {"a_A": 4.244, "volume_per_cation_site_A3": 19.12, "by_element": {"Al": {"coordination": 5.8, "bond_A": 2.078, "bader_charge_e": 2.52}, "Sc": {"coordination": 5.9, "bond_A": 2.17, "bader_charge_e": 1.89}, "Ca": {"coordination": 5.9, "bond_A": 2.245, "bader_charge_e": 1.36}, "Hf": {"coordination": 5.9, "bond_A": 2.143, "bader_charge_e": 2.42}, "N": {"coordination": 5.8, "bond_A": 2.108, "bader_charge_e": -2.28}}}, "r²SCAN": {"a_A": 4.251}, "PBEsol": {"a_A": 4.242}, "LDA": {"a_A": 4.206}, "gap_eV": {"r²SCAN+rVV10": 1.51, "r²SCAN": 1.54, "PBEsol": 1.04, "LDA": 0.96, "HSE06": 2.3}, "last_filled_and_first_empty_levels'_shifts_from_the_wurtzite_phase_eV": {"HSE06": [1.21, -1.13]}}, "zinc blende": {"search": "PET-MAD relaxed 51 starts, of which 51 kept this phase, and r²SCAN+rVV10 refined 2.", "r²SCAN+rVV10": {"a_A": 4.56, "volume_per_cation_site_A3": 23.71, "by_element": {"Al": {"coordination": 4.0, "bond_A": 1.914, "bader_charge_e": 2.48}, "Sc": {"coordination": 4.0, "bond_A": 2.075, "bader_charge_e": 1.86}, "Ca": {"coordination": 4.0, "bond_A": 2.245, "bader_charge_e": 1.41}, "Hf": {"coordination": 4.0, "bond_A": 2.04, "bader_charge_e": 2.3}, "N": {"coordination": 3.8, "bond_A": 1.958, "bader_charge_e": -2.25}}}, "r²SCAN": {"a_A": 4.567}, "PBEsol": {"a_A": 4.561}, "LDA": {"a_A": 4.523}, "gap_eV": {"r²SCAN+rVV10": 2.69, "r²SCAN": 2.72, "PBEsol": 2.28, "LDA": 2.27, "HSE06": 3.47}, "last_filled_and_first_empty_levels'_shifts_from_the_wurtzite_phase_eV": {"HSE06": [0.33, -0.84]}}}, "r²SCAN+rVV10_structure_of_the_wurtzite_phase": {"cell_A": [[9.866, 0.0, 0.0], [0.0, 11.392, 0.0], [0.0, 0.0, 9.999]], "fractional_positions": {"Al": "0.9987 0.0105 0.0033; 0.1672 0.2427 0.0012; 0.9980 0.1597 0.2510; 0.9945 0.0050 0.5022; 0.1530 0.2533 0.5037; 0.9978 0.1629 0.7545; 0.1684 0.4103 0.7580; 0.1611 0.9277 0.2540; 0.9977 0.4978 0.5147; 0.9974 0.6715 0.7477; 0.1620 0.9250 0.7525; 0.3343 0.1703 0.2634; 0.5063 0.4102 0.2573; 0.5111 0.2500 0.5001; 0.3398 0.4957 0.0098; 0.5013 0.7478 0.9989; 0.5089 0.9213 0.2588; 0.5131 0.7520 0.5052; 0.5032 0.9132 0.7463; 0.8316 0.2434 0.0025; 0.6667 0.1618 0.2583; 0.6727 0.9971 0.5040; 0.8329 0.2395 0.5034; 0.6712 0.1573 0.7494; 0.6589 0.4983 0.0020; 0.8320 0.9244 0.2569; 0.6704 0.5064 0.5028; 0.8298 0.7517 0.5147; 0.6673 0.6733 0.7555; 0.8387 0.9239 0.7475", "Sc": "0.1622 0.4043 0.2393; 0.9973 0.4916 0.9830; 0.1665 0.7591 0.9882; 0.1613 0.7566 0.5055; 0.3341 0.9998 0.0070; 0.5019 0.2520 0.0012; 0.3362 0.9996 0.4823; 0.3309 0.1651 0.7330; 0.4991 0.4175 0.7427; 0.3390 0.6758 0.2400; 0.3313 0.4954 0.4843; 0.3373 0.6661 0.7472; 0.6694 0.9977 0.9977; 0.8274 0.4052 0.2567; 0.8306 0.7589 0.9844; 0.6661 0.6724 0.2420", "Ca": "0.9952 0.6700 0.2508", "Hf": "0.8281 0.4090 0.7351", "N": "0.9962 0.0023 0.1951; 0.1667 0.2266 0.1922; 0.9954 0.1665 0.4425; 0.1445 0.4118 0.4480; 0.0014 0.0046 0.6914; 0.1457 0.2547 0.6934; 0.9988 0.1732 0.9452; 0.1845 0.4055 0.9519; 0.9905 0.4834 0.1839; 0.1776 0.7752 0.1946; 0.9860 0.6591 0.4842; 0.1486 0.9281 0.4416; 0.0073 0.5007 0.7149; 0.1578 0.7606 0.7176; 0.9986 0.6648 0.9394; 0.1549 0.9367 0.9400; 0.3393 0.0060 0.2280; 0.5018 0.2461 0.2135; 0.3310 0.1872 0.4585; 0.5207 0.4120 0.4504; 0.3342 0.9855 0.6944; 0.5189 0.2425 0.6908; 0.3270 0.1697 0.9411; 0.4985 0.4252 0.9482; 0.3459 0.4899 0.2064; 0.5031 0.7709 0.1859; 0.3470 0.6768 0.4574; 0.5205 0.9102 0.4470; 0.3179 0.4911 0.6911; 0.5155 0.7547 0.6934; 0.3435 0.6570 0.9613; 0.4990 0.9031 0.9346; 0.6667 0.0047 0.2076; 0.8310 0.2313 0.1931; 0.6701 0.1619 0.4487; 0.8323 0.4112 0.4788; 0.6685 0.9968 0.6967; 0.8337 0.2302 0.6918; 0.6757 0.1688 0.9372; 0.8110 0.4039 0.9410; 0.6570 0.4918 0.1910; 0.8194 0.7761 0.1862; 0.6729 0.6677 0.4536; 0.8358 0.9167 0.4521; 0.6689 0.5171 0.6916; 0.8310 0.7566 0.7097; 0.6552 0.6582 0.9460; 0.8488 0.9336 0.9328"}}, "run_times": ["one phase's search with PET-MAD, and its r²SCAN+rVV10 relaxations in our DFT code, 6 runs (96 atoms): 130 to 358 s each on 8 vCPUs (AMD EPYC, Intel Xeon).", "one route's r²SCAN+rVV10 relaxations and elastic bands in our DFT code, with starts and steps from PET-MAD (96 atoms): 827 s on 8 vCPUs (Intel Xeon).", "r²SCAN+rVV10 single points in our DFT code, with a search for lower electronic states and Bader charges (96 atoms): 832 s on 8 vCPUs (Intel Xeon).", "the phases, bands and saddle relaxed again in r²SCAN, in our DFT code, with steps from PET-MAD (96 atoms): 780 s on 8 vCPUs (Intel Xeon).", "r²SCAN single points in our DFT code, with a search for lower electronic states (96 atoms): 501 s on 8 vCPUs (Intel Xeon).", "the phases, bands and saddle relaxed again in PBEsol, in our DFT code, with steps from PET-MAD (96 atoms): 1,434 s on 8 vCPUs (Intel Xeon).", "PBEsol single points in our DFT code, with a search for lower electronic states (96 atoms): 71 s on 8 vCPUs (AMD EPYC).", "the phases, bands and saddle relaxed again in LDA, in our DFT code, with steps from PET-MAD (96 atoms): 2,203 s on 8 vCPUs (Intel Xeon).", "LDA single points in our DFT code, with a search for lower electronic states (96 atoms): 70 s on 8 vCPUs (AMD EPYC 9755).", "HSE06 single points in our DFT code, with a search for lower electronic states (96 atoms): 40 s on one H100."]}